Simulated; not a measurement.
{"material": "amorphous Si₃₇Ge₂₉Te₃₄", "family": "selector and phase-change alloys", "design": {"base": "Ge", "second": "Te", "second_percent": 34, "third": "Si", "third_percent": 37, "fourth": null, "fourth_percent": 0}, "nominal_atomic_percent": {"Ge": 29.0, "Si": 37.0, "Te": 34.0}, "method": "One cell of this glass, which learned potentials quenched from the melt and DFT then relaxed. One cell's values scatter about the glass's. The melts were cooled under a load, which was chosen to bring six trial glasses near their measured densities. So fast a quench leaves more disorder than a real glass has, and the composition may really crystallise or unmix. VASP then calculated the cells in r²SCAN+rVV10 at one k-point, without spin. A cell counts as relaxed if no force is over 0.15 eV/Å. A learned potential proposes how the ions follow a strain or a field, and directions in which it slides are pinned. That can leave one cell's modulus a fifth too high. The moduli are Voigt's averages, an upper bound. Neighbours are counted within 0.4 Å of the sum of their covalent radii but not across four-membered rings, and their means are over the atoms. The mean bond length averages each kind of bond's median. The formation energy is from the elements' crystals and molecules, whose runs had their own cutoff and k-meshes, with no correction. The electrons' responses are plain r²SCAN's. The spectrum is of independent electrons on a finer mesh, with the empty bands raised by HSE06's shift. Tauc's line is fitted where α is 100,000 to 400,000 per cm. The index is at 1550 nm, from that spectrum alone. The index leaves out the defects' absorption, below the Tauc gap or under 0.25 eV in r²SCAN. A nearly gapless cell's index can be a fifth from the others'.", "check_against_measurements": {"summary": "Against measurements on chalcogenide films and glasses, this method's mean error, and its root-mean-square error in a change, were: density 3% low and 4% (32 cases, and 1 with no value); Young's modulus 14% low and 20% (32 cases); index 7% high and 11% (18 cases); dielectric constant κ 4% high and 24% (8 cases, and 2 with no value); Tauc gap 22% low and 29% (27 cases). Over amorphous materials of all sorts, they were 1% high and 2% for 50 bond lengths, and 1% high and 13% for 53 coordination numbers. Between like materials the Tauc gap did no better than predicting no change. There were too few cases to judge dielectric constant κ. No formation energy or thermal conductivity was compared.", "properties": {"density": {"bar": "met", "least_change_taken_as_resolved": "10%"}, "Young's modulus": {"bar": "missed, with an error in a change of 20%, against a bar of 13% and 44% for predicting no change", "least_change_taken_as_resolved": "22%"}, "refractive index": {"bar": "missed, with an error in a change of 11%, against a bar of 3.5% and 22% for predicting no change", "least_change_taken_as_resolved": "13%"}, "mean bond length": {"bar": "missed, with an error in a change of 2.7% among films, against a bar of 2% and 22% for predicting no change", "least_change_taken_as_resolved": "4%"}, "mean coordination number": {"bar": "missed, with an error in a change of 13% (15% among films), against a bar of 10% and 69% for predicting no change", "least_change_taken_as_resolved": "17%"}}, "failed": {"Tauc gap, between like materials": "an error in a change of 29%, against a bar of 9% and 24% for predicting no change"}}, "atoms_in_the_cell": {"Ge": 29, "Si": 37, "Te": 34}, "density_g_per_cm3": 4.569, "youngs_modulus_gpa": 53.09, "mean_coordination": 3.32, "mean_bond_length_angstrom": 2.5, "formation_energy_ev_per_atom": 0.1, "static_dielectric_constant": 19.209, "refractive_index": 4.098, "tauc_gap_ev": 0.689, "bulk_modulus_gpa": 36.92, "shear_modulus_gpa": 21.062, "electronic_dielectric_constant": 13.771, "hse06_gap_between_levels_at_gamma_ev": 0.931, "failures": [], "structure_from_the_learned_potential": {"cubic_cell_side_angstrom": 13.978, "positions_angstrom": {"Ge": [[9.557, 10.049, 9.298], [5.419, 10.016, 9.757], [8.696, 12.427, 9.293], [6.527, 11.779, 8.336], [1.345, 7.166, 6.188], [10.752, 4.193, 7.327], [3.137, 0.276, 12.494], [9.056, 0.087, 7.423], [13.945, 4.367, 11.194], [2.542, 2.206, 9.247], [1.745, 7.285, 12.817], [7.753, 8.024, 12.148], [6.556, 5.862, 12.098], [13.46, 7.445, 13.81], [0.316, 10.835, 2.008], [8.023, 6.723, 8.551], [12.78, 12.486, 3.34], [11.374, 6.815, 4.653], [9.921, 7.199, 12.829], [7.615, 3.023, 9.848], [0.738, 6.764, 3.835], [6.702, 8.992, 0.162], [6.411, 0.916, 10.199], [9.759, 10.995, 5.422], [2.953, 13.632, 4.544], [7.012, 3.474, 6.372], [3.256, 0.005, 8.473], [4.483, 9.799, 2.297], [13.689, 8.41, 2.137]], "Si": [[13.005, 5.109, 4.195], [13.027, 3.993, 6.307], [7.572, 8.761, 9.876], [4.464, 5.502, 8.323], [10.15, 5.227, 11.436], [10.215, 5.84, 9.119], [5.616, 0.005, 8.117], [5.304, 3.985, 4.793], [8.305, 7.718, 6.379], [12.969, 11.924, 12.488], [11.937, 4.121, 12.46], [9.132, 4.075, 5.546], [11.942, 8.06, 6.692], [8.003, 3.627, 2.136], [6.968, 1.058, 6.502], [6.01, 2.667, 3.003], [6.5, 8.895, 5.477], [6.691, 4.716, 8.358], [11.383, 8.166, 2.695], [12.016, 7.313, 8.921], [5.558, 7.975, 3.517], [12.25, 5.374, 0.469], [11.734, 8.667, 12.489], [13.97, 6.137, 9.525], [8.034, 13.47, 11.436], [9.961, 9.275, 7.015], [12.876, 0.123, 13.418], [11.682, 9.296, 10.216], [4.424, 6.16, 4.455], [10.37, 6.615, 1.169], [3.706, 6.951, 6.57], [0.691, 5.232, 7.489], [8.522, 5.912, 2.43], [2.73, 4.031, 7.758], [6.7, 7.133, 1.678], [8.173, 4.085, 11.915], [9.082, 6.225, 4.725]], "Te": [[10.927, 10.837, 13.493], [4.451, 9.301, 6.886], [2.711, 5.599, 2.669], [10.055, 2.122, 8.819], [4.022, 1.995, 1.614], [4.308, 2.395, 11.263], [1.143, 11.02, 13.478], [6.797, 11.026, 1.858], [8.202, 2.458, 13.863], [13.254, 3.741, 2.076], [1.427, 8.056, 10.261], [4.987, 13.61, 0.217], [11.469, 13.914, 1.498], [9.858, 2.617, 3.641], [6.329, 11.629, 11.915], [13.082, 11.427, 10.003], [3.235, 2.749, 5.616], [10.977, 13.237, 5.817], [13.757, 1.547, 6.428], [0.529, 0.747, 3.76], [10.278, 10.458, 2.917], [2.664, 12.567, 10.599], [1.903, 4.641, 12.869], [7.102, 11.381, 5.58], [11.346, 1.639, 12.129], [0.08, 9.43, 6.615], [4.423, 6.548, 10.632], [0.121, 1.98, 10.094], [6.555, 0.416, 4.077], [1.121, 1.139, 0.035], [1.878, 12.595, 6.846], [4.066, 9.081, 13.767], [5.362, 5.385, 0.411], [2.473, 10.912, 3.571]]}}, "structure_relaxed_by_dft": {"cubic_cell_side_angstrom": 13.959, "positions_angstrom": {"Ge": [[9.578, 10.04, 9.301], [5.385, 9.977, 9.801], [8.707, 12.409, 9.306], [6.526, 11.751, 8.39], [1.355, 7.109, 6.19], [10.721, 4.163, 7.324], [3.18, 0.245, 12.491], [9.031, 0.076, 7.41], [13.864, 4.283, 11.109], [2.462, 2.133, 9.224], [1.87, 7.286, 12.71], [7.772, 8.035, 12.14], [6.519, 5.912, 12.104], [13.524, 7.343, 13.685], [0.263, 10.771, 2.031], [7.981, 6.734, 8.535], [12.818, 12.456, 3.417], [11.339, 6.774, 4.651], [9.932, 7.182, 12.8], [7.5, 3.047, 9.845], [0.74, 6.714, 3.838], [6.798, 9.132, 0.159], [6.358, 0.907, 10.185], [9.739, 11.007, 5.36], [2.949, 13.467, 4.606], [6.992, 3.469, 6.347], [3.243, 13.906, 8.462], [4.604, 10.009, 2.393], [13.715, 8.306, 2.087]], "Si": [[12.972, 5.065, 4.195], [12.994, 3.909, 6.296], [7.566, 8.766, 9.868], [4.413, 5.462, 8.343], [10.115, 5.186, 11.419], [10.167, 5.838, 9.108], [5.596, 13.945, 8.082], [5.286, 4.048, 4.769], [8.296, 7.724, 6.359], [12.931, 11.898, 12.433], [11.896, 4.045, 12.442], [9.123, 4.045, 5.527], [11.907, 8.048, 6.664], [7.974, 3.667, 2.113], [6.932, 1.066, 6.473], [5.966, 2.739, 2.976], [6.479, 8.923, 5.511], [6.642, 4.732, 8.329], [11.4, 8.105, 2.657], [11.981, 7.295, 8.898], [5.574, 8.082, 3.523], [12.256, 5.341, 0.449], [11.767, 8.629, 12.479], [13.895, 6.088, 9.476], [8.068, 13.527, 11.432], [9.948, 9.297, 6.981], [12.857, 0.09, 13.393], [11.71, 9.264, 10.218], [4.447, 6.232, 4.421], [10.368, 6.557, 1.152], [3.715, 6.912, 6.562], [0.646, 5.174, 7.468], [8.501, 5.933, 2.419], [2.672, 3.991, 7.779], [6.742, 7.25, 1.686], [8.103, 4.105, 11.909], [9.046, 6.195, 4.711]], "Te": [[10.831, 10.819, 13.365], [4.418, 9.268, 6.944], [2.728, 5.594, 2.665], [9.961, 2.128, 8.875], [3.972, 2.018, 1.644], [4.247, 2.395, 11.249], [1.127, 10.989, 13.477], [7.038, 11.113, 2.006], [8.021, 2.458, 13.833], [13.315, 3.728, 2.063], [1.393, 8.014, 10.119], [5.02, 13.555, 0.249], [11.522, 13.879, 1.551], [9.876, 2.65, 3.569], [6.428, 11.611, 11.97], [13.106, 11.402, 9.943], [3.154, 2.888, 5.527], [10.991, 13.251, 5.788], [13.809, 1.483, 6.492], [0.596, 0.724, 3.74], [10.406, 10.446, 2.862], [2.746, 12.483, 10.627], [1.896, 4.596, 12.701], [7.058, 11.403, 5.575], [11.203, 1.599, 12.24], [0.067, 9.405, 6.516], [4.405, 6.591, 10.606], [0.031, 1.825, 10.058], [6.506, 0.481, 4.036], [1.1, 1.194, 13.881], [1.778, 12.524, 6.896], [4.152, 9.272, 13.923], [5.375, 5.476, 0.46], [2.421, 10.816, 3.651]]}}, "run_times": ["melt and quench on a learned NEP in LAMMPS, and an anneal on PET-MAD-S 1.6, 6 runs (100 atoms): 1,169 to 1,263 s each on 4 vCPUs (AMD EPYC).", "r²SCAN+rVV10 relaxation in VASP, 6 runs (100 atoms): 442 to 1,996 s each on 16 vCPUs (AMD EPYC, Intel Xeon).", "r²SCAN response to a field in VASP, 4 runs (100 atoms): 1,467 to 3,637 s each on 16 vCPUs (AMD EPYC, Intel Xeon).", "r²SCAN+rVV10 force constants in VASP, 4 runs (100 atoms): 405 to 620 s each on 16 vCPUs (AMD EPYC, Intel Xeon).", "r²SCAN+rVV10 elastic constants in VASP, 6 runs (100 atoms): 855 to 1,160 s each on 16 vCPUs (AMD EPYC, Intel Xeon).", "HSE06 levels in VASP, 4 runs (100 atoms): 125 to 208 s each on 16 vCPUs (AMD EPYC, Intel Xeon).", "r²SCAN optical spectrum in VASP, 4 runs (100 atoms): 468 to 881 s each on 16 vCPUs (AMD EPYC, Intel Xeon)."]}